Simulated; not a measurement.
{"formula": "LiFe(HPO3)2", "space_group": "I-42d", "property": "effective masses", "method": {"name": "r²SCAN+U without spin–orbit coupling or phonons, as the bare bands' conductivity masses, averaged over each edge's carriers at 300 K", "program": "The DFT code and BoltzTraP2 26.3.1"}, "notes": ["A carrier's mass is the harmonic mean over directions.", "The distance to the next band is the least at one k-point, among the states within 0.1 eV of the edge.", "The moments are held in their order, which a real crystal may have lost at 300 K. Another order, even of nearly the same energy, can halve or double a heavy mass.", "Values are capped at 50 mₑ. A heavier mass is only rough, and the interpolation's noise can make it far too light.", "These masses can depend strongly on the U, and with the same U two codes differed by a quarter in one of our tests. Real carriers in such a crystal may hop as small polarons, which are left out.", "Coordinates of k are in the reciprocal axes of the conventional cell.", "The remaining notes are on the crystal's structure and ground state.", "In our tests on oxides, the gap in r²SCAN with a U missed measured ones by 0.5 eV on average, and was about as often too wide as too narrow.", "r²SCAN+U can choose the wrong magnetic order, or give one to a crystal that really has none."], "caution": "Some of these results are doubtful; see the notes after them.", "values": {"electron_mass_mₑ": 47, "electron_masses_by_direction_mₑ": {"in the ab plane": "over 50", "along c": 16}, "electron_density_of_states_mass_mₑ": 23, "effective_density_of_conduction_states_at_300_K_per_cm3": 2.8e+21, "conduction_bottom_at": "Γ", "distance_to_the_next_conduction_band_of_its_spin_eV": 0.0, "hole_mass_mₑ": 11, "hole_masses_by_direction_mₑ": {"in the ab plane": 9.9, "along c": 17}, "hole_density_of_states_mass_mₑ": 11, "effective_density_of_valence_states_at_300_K_per_cm3": 8.5e+20, "valence_top_at": "zone-boundary point k = (1, 0, 0)", "distance_to_the_next_valence_band_of_its_spin_eV": 0.0}, "structure": {"cell": {"a": 10.606, "c": 9.981}, "sites": [["Li", "8d", 0.0619, 0.25, 0.125], ["Fe", "8d", 0.7823, 0.25, 0.125], ["H", "16e", 0.0682, 0.6195, 0.8382], ["P", "16e", 0.0534, 0.7499, 0.8486], ["O", "16e", 0.0725, 0.7121, 0.2541], ["O", "16e", 0.0777, 0.2158, 0.7999], ["O", "16e", 0.1563, 0.688, 0.4875]], "relaxed_in": "r²SCAN+U (U = 2.5 eV on Fe)", "starting_structure": "a measured one from the Crystallography Open Database"}, "ground_state": {"method": "r²SCAN+U", "program": "dft", "energy_above_hull_meV_per_atom": 43, "magnetic_order": "antiferromagnetic"}, "notes_on_the_results": {"notes": ["The conduction band comes within 0.02 eV of its bottom at the zone-boundary point k = (1, 0, 0) too.", "Electrons, whose edge lies at Γ: 1700 mₑ in the ab plane and 15.9 along c, with a harmonic mean of 46.8. Their band comes within 0.02 eV of that edge at the zone-boundary point k = (1, 0, 0), where the gap counts as direct. Their density-of-states mass, with all bands and valleys, is 23.2 mₑ. At the edge's own wavevector, the next band of its spin lies 0.08 eV higher. Among the states within 0.1 eV of the edge, that vertical distance falls to zero."], "on_the_method": {"known_error": "We have no test on magnets or on bands as narrow as its electrons' and holes', whose masses depend strongly on the functional and the U, and whose real carriers often hop as small polarons."}}, "run_times": {"this_property": ["r²SCAN+U single point with band energies, 6 runs (48 atoms, 4×4×4 k-mesh, spin-polarised): from 29 s (bands at 1 k-point) to 4.9 min (bands at 320 k-points) on 16 vCPUs (AMD EPYC), summing to 15 min.", "BoltzTraP2, band interpolation and Boltzmann transport (48 atoms, 24 bands, 160 irreducible k-points): 6 s on 4 vCPUs (Intel Xeon).", "Together these used 3.9 vCPU-hours."]}}